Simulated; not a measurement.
{"formula": "Sc6CoRh2", "space_group": "Fmmm", "property": "relaxed structure and formation energy", "method": {"name": "r²SCAN", "program": "dft", "known_error": "On magnetic metals in our tests, it missed measured formation enthalpies by 0.08 eV per atom and volumes by 2% on average. Its competing phases and elements may have used any of our builds. Put on one zero, their energies agreed within 0.13 meV per atom in nine of ten, but about one magnetic run in fifty ended in another state."}, "notes": ["A learned potential took the relaxation's first steps, and DFT finished it. No distortion of lower symmetry was looked for, except any that an order of spins or orbitals brings, so the crystal may be unstable against one.", "The hull is built from a list of measured and predicted phases of these elements, in the same method. Most of those were relaxed by a learned potential and then loosely by DFT, which in a few left the potential's cell as it was.", "In our tests the cohesive energies of 22 transition metals missed by 0.4 eV per atom on average, and a compound carries its elements' errors in proportion.", "The states at the Fermi level are averaged over about 0.1 eV.", "A label such as Sc1 counts that element's sites, in the structure's order.", "The formation energy is relative to hcp Sc (ferromagnetic in r²SCAN, unlike the real metal; the moments lower that metal by about 40 meV per Sc atom), ferromagnetic fcc Co (lower in r²SCAN than its usual form) and fcc Rh.", "Our list of phases has no other structure of this formula, so none was compared.", "r²SCAN puts the magnetic metals Cr, Fe and Co too low in energy beside many of their compounds, so one that has been made can seem unstable, most of all where that element is among its competing phases. In our tests, the formation energies of CoSb, Co₂P, Zr₂Co, HfCo₂, FeGe, FeSi and Cr₃Si lay about 0.1 to 0.2 eV per atom above measured ones, but those of Pt's alloys with Cr or Fe (CrPt₃, FePt, FePt₃ and Fe₃Pt) lay about as far below.", "r²SCAN can give a metal moments that are too large, or that the real one lacks, and can choose the wrong order."], "structure": {"cell": {"a": 4.57, "b": 11.202, "c": 13.731}, "sites": [["Sc", "8h", 0, 0.3614, 0], ["Sc", "16m", 0, 0.1385, 0.1655], ["Co", "4a", 0, 0, 0], ["Rh", "8i", 0, 0, 0.3334]], "relaxed_in": "r²SCAN", "before_relaxation": {"source": "a calculated one from the Alexandria database", "space_group": "Fmmm", "cell": {"a": 4.515, "b": 11.671, "c": 13.522}, "sites": [["Sc", "8h", 0, 0.3658, 0], ["Sc", "16m", 0, 0.1354, 0.1632], ["Co", "4a", 0, 0, 0], ["Rh", "8i", 0, 0, 0.3323]]}}, "values": {"formation_energy_eV_per_atom": -0.519, "energy_above_hull_meV_per_atom": 45, "cohesive_energy_eV_per_atom": 4.94, "band_gap_eV": 0.0, "states_at_fermi_level_per_eV_per_atom": 0.66, "unenhanced_sommerfeld_coefficient_mJ_per_K2_per_mol_of_atoms": 1.55, "density_g_per_cm3": 5.05, "volume_Å3_per_atom": 19.53, "magnetic_order": "ferromagnetic", "kind_of_order_is_decided_in_this_method": true, "net_moment_μB_per_formula_unit": 3.14, "dimensions_of_bonding": 3, "is_polar": false, "nearest_neighbours_Å": {"Sc–Co": 2.75, "Sc–Rh": 2.76}, "neighbours": {"Sc1": "2 Co at 2.76 Å, 2 Rh at 2.76 Å and 9 Sc (1 at 3.11, 4 at 3.22 and 4 at 3.38 Å)", "Sc2": "1 Co at 2.75 Å, 3 Rh (2 at 2.76 and 1 at 2.78 Å) and 9 Sc at 3.10 to 3.41 Å", "Co": "8 Sc (4 at 2.75 and 4 at 2.76 Å) [cube]", "Rh": "8 Sc (6 at 2.76 and 2 at 2.78 Å), 2 Co at 3.23 Å and 2 Rh at 3.24 Å"}, "lowest_mixture_of_other_formulas": [{"formula": "Sc11Rh4", "space_group": "Fm-3m", "share_of_atoms": 0.714, "formation_energy_eV_per_atom": -0.601, "structure_is_by_analogy": true}, {"formula": "ScCo", "space_group": "Pm-3m", "share_of_atoms": 0.159, "formation_energy_eV_per_atom": -0.295, "structure_is_from": "the Materials Project"}, {"formula": "Sc2CoRh", "space_group": "P4/mmm", "share_of_atoms": 0.127, "formation_energy_eV_per_atom": -0.689, "structure_is_from": "Alexandria"}], "energy_above_that_mixture_meV_per_atom": 45}, "run_times": {"relaxation_and_ground_state": ["The learned potential PET-OMat, first guess at the structure, which DFT may not use (9 atoms): 9 s on 4 vCPUs (AMD EPYC).", "r²SCAN single point, 6 runs: from 12 s (9 atoms, 324 k-points, light settings) to 29 s (9 atoms, 324 k-points, spin-polarised, light settings) on 4 vCPUs (AMD EPYC), summing to 2.1 min.", "r²SCAN single point, 9 runs (spin-polarised): from 11 s (9 atoms, 360 k-points, light settings) to 1.7 min (18 atoms, 180 k-points, light settings) on 16 vCPUs, summing to 6.6 min.", "r²SCAN relaxation, 5 runs (spin-polarised): from 36 s (18 atoms, 108 k-points, 6 steps) to 3.2 min (36 atoms, 80 k-points, 9 steps) on 16 vCPUs (AMD EPYC), summing to 7.6 min.", "r²SCAN single point with band energies (9 atoms, 648 k-points, bands at 218 k-points, spin-polarised): 28 s on 16 vCPUs (AMD EPYC).", "Together these used 4.1 vCPU-hours."]}}